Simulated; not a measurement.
{"formula": "Sr8N4S", "space_group": "F-43m", "property": "Bader charges", "method": {"name": "r²SCAN+rVV10, with Bader's analysis of the density", "program": "our DFT code", "known_error": "In our tests on over 100 crystals, our DFT code's and VASP's mean charges of an element differed by 0.01 e in the median, and by about 0.3 e at most, in perchlorates, where our DFT code's match a calculation with all the electrons."}, "notes": ["Sites are numbered by element in the order of the structure's list, and are given only where an element's atoms differ by 0.05 e or more.", "A Bader charge is not an oxidation state: in a salt it's usually smaller, and in an alloy it also counts how the atoms share the space.", "Our own script averages the atoms' charges, and gives any maximum of the density on a bond between two like atoms of a non-metal or metalloid to those atoms."], "caution": "The crystal's structure or ground state is in some doubt; see the notes after the results.", "structure": {"cell": {"a": 11.255}, "sites": [["Sr", "16e", 0.1434, 0.1434, 0.1434], ["Sr", "16e", 0.6088, 0.6088, 0.6088], ["N", "16e", 0.3766, 0.3766, 0.3766], ["S", "4a", 0, 0, 0]], "relaxed_in": "r²SCAN+rVV10", "starting_structure": "a calculated one from the Alexandria database"}, "values": {"mean_charges_e": {"Sr": 1.31, "N": -2.04, "S": -1.61}, "charges_of_unlike_sites_e": {"Sr1": 1.38, "Sr2": 1.25}, "mean_basin_volumes_Å3": {"Sr": 23.8, "N": 24.9, "S": 44.8}, "electrons_outside_the_atoms_per_formula_unit": 0.76}, "ground_state": {"method": "r²SCAN+rVV10", "program": "our DFT code", "energy_above_hull_meV_per_atom": 70, "magnetic_order": "none"}, "notes_on_the_results": {"notes": ["The density has maxima away from the nuclei, whose 0.76 electrons per formula unit belong to no atom.", "The basins leave out 6% of the cell, where the density is under 0.001 electrons per bohr³ or belongs to no atom.", "The remaining notes are on the crystal's structure and ground state.", "At its size, the gap in r²SCAN+rVV10 is typically 20 to 40% too narrow, by our tests, and can be under half the real one."]}, "run_times": {"this_property": ["Our DFT code, r²SCAN+rVV10 single point with Bader charges (13 atoms, 5×5×5 k-mesh): 22 s on 4 vCPUs (AMD EPYC)."]}}